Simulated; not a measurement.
{"formula": "Y3Fe4Ge4", "space_group": "C2/m", "property": "magnetic ground state among collinear orders", "method": {"name": "r²SCAN", "program": "dft", "known_error": "On metals of V to Ni other than oxides and halides in our tests, it told rightly whether a magnet has a net moment or is an antiferromagnet in 82 of 96, made strong magnets' net moments 14% too large on average, and gave moments to 13 of 22 that have no magnetic order. Its competing phases and elements may have used any of our builds. Put on one zero, their energies agreed within 0.13 meV per atom in nine of ten, but about one magnetic run in fifty ended in another state."}, "notes": ["The moments are spins alone, and a site's is that within a sphere whose radius is about 0.4 of its atom's shortest bond.", "A label such as Y2 counts that element's sites, in the structure's order.", "r²SCAN puts the magnetic metals Cr, Fe and Co too low in energy beside many of their compounds, so one that has been made can seem unstable, most of all where that element is among its competing phases.", "Plain r²SCAN's moments in the antiferromagnetic metals that we tested were about right where the measured ones are large, but 1 to 2 μB too high where those are about 2 μB or less. Plain r²SCAN also gives moments, small or large, to many metals that have no magnetic order."], "caution": "Some of these results are doubtful; see the notes after them.", "structure": {"cell": {"a": 15.116, "b": 4.215, "c": 6.821, "beta": 116}, "sites": [["Y", "2a", 0, 0, 0], ["Y", "4i", 0.1272, 0, 0.6073], ["Fe", "4i", 0.3185, 0, 0.0061], ["Fe", "4i", 0.3338, 0, 0.667], ["Ge", "4i", 0.2221, 0, 0.2348], ["Ge", "4i", 0.4945, 0, 0.2996]], "relaxed_in": "r²SCAN", "starting_structure": "a calculated one from the Alexandria database"}, "values": {"magnetic_order": "antiferromagnetic", "kind_of_order_is_decided_in_this_method": true, "net_moment_μB_per_formula_unit": 0.0, "site_moments_μB": {"Y2": [0.05, -0.05], "Fe1": [2.77, -2.77], "Fe2": [2.67, -2.67]}, "list_of_orders": [{"order": "the ground state's order (spins opposed in none of the Fe1–Fe2 pairs at 2.42 Å, half of the Fe1–Fe1 pairs at 2.84 Å, half of the Fe2–Fe2 pairs at 3.42 Å and all of the Fe1–Fe2 pairs at 4.75 Å)", "energy_meV_per_magnetic_atom": -46}, {"order": "spins opposed in none of the Fe1–Fe2 pairs at 2.42 Å, none of the Fe1–Fe1 pairs at 2.84 Å, all of the Fe2–Fe2 pairs at 3.42 Å and all of the Fe1–Fe2 pairs at 4.75 Å", "energy_meV_per_magnetic_atom": -21}, {"order": "spins opposed in none of the Fe1–Fe2 pairs at 2.42 Å, half of the Fe1–Fe1 pairs at 2.84 Å, half of the Fe2–Fe2 pairs at 3.42 Å and none of the Fe1–Fe2 pairs at 4.75 Å", "energy_meV_per_magnetic_atom": -21}, {"order": "parallel spins", "energy_meV_per_magnetic_atom": 0}, {"order": "spins opposed in all of the Fe1–Fe2 pairs at 2.42 Å, none of the Fe1–Fe1 pairs at 2.84 Å, none of the Fe2–Fe2 pairs at 3.42 Å and none of the Fe1–Fe2 pairs at 4.75 Å", "energy_meV_per_magnetic_atom": 152}]}, "ground_state": {"method": "r²SCAN", "program": "dft", "energy_above_hull_meV_per_atom": 52}, "notes_on_the_results": {"notes": ["By their coarse meshes of k-points, the list's energies can be several meV off.", "Spins are parallel out to 2.42 Å, and opposed in half of the Fe1–Fe1 pairs at 2.93 Å and in half of the Fe2–Fe2 pairs at 3.31 Å. The spins form (111) layers 1.1 Å apart, three up and three down.", "This is the lowest state found from 27 collinear starts. The list's distances and energies, per Fe, are from rougher runs with fewer k-points, on the structure relaxed from parallel spins. With the two compared states relaxed and with the full k-points, this state lies 62 meV per Fe below parallel spins. The list leaves out further states, from −12.5 up.", "In its magnetic order, a distortion strains the crystal by up to 0.3% and shifts atoms by up to 0.05 Å, which is averaged out in the structure that is given."]}}